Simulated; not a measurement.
{"formula": "Rb7DyFe6O2(PO4)8", "space_group": "P-1", "property": "relaxed structure and formation energy", "method": {"name": "r²SCAN+U (U = 2.5 eV on Fe)", "program": "our DFT code", "known_error": "On oxides and halides with a U in our tests, it missed measured formation enthalpies by 0.03 eV per atom and volumes by 1% on average. Its competing phases and elements may have used any of our builds. Put on one zero, their energies agreed within 0.13 meV per atom in nine of ten, but about one magnetic run in fifty ended in another state."}, "notes": ["The hull is built from a list of measured and predicted phases of these elements, in the same method. Most of those were relaxed by a learned potential and then loosely by DFT, which in a few left the potential's cell as it was.", "The energies of the metals with a U, and of O₂, F₂ and Cl₂, each have a shift that is fitted to measured formation enthalpies.", "A label such as Rb1 counts that element's sites, in the structure's order.", "Our list of phases has no other structure of this formula, so none was compared.", "Dy is calculated as trivalent, with its 4f electrons held in the core, so their moment and levels are left out. Its PAW file is pslibrary's, regenerated with an added f projector that was set by agreement with VASP.", "Holding 4f in the core leaves false steps in formation energy from one lanthanide to the next. In our tests against measurement, and relative to La₂O₃, the sesquioxides in plain r²SCAN are bound too weakly by 0.4 eV for each Pr, 0.25 for Nd and 0.1 for Sm, and too strongly by up to 0.1 for Tb to Er and 0.2 for Tm. Gd's and Lu's, with 4f in the valence, are 0.15 and 0.2 too weak on that scale. The steps are smaller in alloys. The energy above the hull mostly cancels these steps. A frozen 4f shell overstates the lanthanides' contraction. In our r²SCAN tests against measured cells, insulators' volumes were typically 2% too large with Pr or Nd and 1 to 2% too small with Dy to Tm, against 0.5% too large with Y, La or Lu.", "In our tests on oxides, the gap in r²SCAN with a U missed measured ones by 0.5 eV on average, and was about as often too wide as too narrow.", "r²SCAN+U can choose the wrong magnetic order, or give one to a crystal that really has none."], "caution": "Some of these results are doubtful; see the notes after them.", "structure": {"cell": {"a": 9.269, "b": 9.917, "c": 10.02, "alpha": 91.77, "beta": 94.52, "gamma": 115.92}, "sites": [["Rb", "1a", 0, 0, 0], ["Rb", "2i", 0.1288, 0.9765, 0.3771], ["Rb", "2i", 0.1817, 0.44, 0.9041], ["Rb", "2i", 0.4234, 0.7894, 0.6566], ["Dy", "1g", 0, 0.5, 0.5], ["Fe", "2i", 0.3368, 0.0939, 0.7522], ["Fe", "2i", 0.344, 0.8923, 0.031], ["Fe", "2i", 0.3439, 0.4218, 0.278], ["P", "2i", 0.0595, 0.758, 0.7739], ["P", "2i", 0.2896, 0.3357, 0.5743], ["P", "2i", 0.3001, 0.7286, 0.3033], ["P", "2i", 0.4065, 0.2291, 0.0376], ["O", "2i", 0.0772, 0.6261, 0.706], ["O", "2i", 0.1154, 0.2638, 0.233], ["O", "2i", 0.1253, 0.7836, 0.9237], ["O", "2i", 0.1542, 0.9016, 0.699], ["O", "2i", 0.1612, 0.3931, 0.5521], ["O", "2i", 0.2005, 0.7032, 0.423], ["O", "2i", 0.2143, 0.1766, 0.6256], ["O", "2i", 0.2369, 0.8006, 0.1947], ["O", "2i", 0.2849, 0.578, 0.243], ["O", "2i", 0.313, 0.2138, 0.8978], ["O", "2i", 0.3193, 0.0829, 0.1078], ["O", "2i", 0.3536, 0.321, 0.4385], ["O", "2i", 0.3999, 0.3618, 0.1151], ["O", "2i", 0.415, 0.7329, 0.97], ["O", "2i", 0.4243, 0.4434, 0.6773], ["O", "2i", 0.4337, 0.0082, 0.8759], ["O", "2i", 0.4789, 0.8344, 0.3547]], "relaxed_in": "r²SCAN+U (U = 2.5 eV on Fe)", "before_relaxation": {"source": "a calculated one from the Materials Project", "space_group": "P-1", "cell": {"a": 9.408, "b": 10.01, "c": 10.15, "alpha": 91.97, "beta": 94.12, "gamma": 116.24}, "sites": [["Rb", "1a", 0, 0, 0], ["Rb", "2i", 0.1265, 0.9738, 0.3765], ["Rb", "2i", 0.1769, 0.4392, 0.9059], ["Rb", "2i", 0.4271, 0.7907, 0.6576], ["Dy", "1g", 0, 0.5, 0.5], ["Fe", "2i", 0.3348, 0.0945, 0.7536], ["Fe", "2i", 0.3438, 0.8921, 0.0336], ["Fe", "2i", 0.3451, 0.4233, 0.2771], ["P", "2i", 0.0577, 0.7556, 0.7807], ["P", "2i", 0.2855, 0.3338, 0.5718], ["P", "2i", 0.306, 0.7337, 0.3078], ["P", "2i", 0.4101, 0.231, 0.0379], ["O", "2i", 0.0762, 0.6266, 0.7079], ["O", "2i", 0.1179, 0.2715, 0.2204], ["O", "2i", 0.125, 0.7802, 0.9292], ["O", "2i", 0.147, 0.9025, 0.7083], ["O", "2i", 0.1553, 0.3883, 0.5558], ["O", "2i", 0.2051, 0.7056, 0.4269], ["O", "2i", 0.2156, 0.1766, 0.6282], ["O", "2i", 0.2412, 0.803, 0.1994], ["O", "2i", 0.2942, 0.5843, 0.2483], ["O", "2i", 0.3176, 0.2194, 0.8995], ["O", "2i", 0.3193, 0.0842, 0.1069], ["O", "2i", 0.3383, 0.3124, 0.4329], ["O", "2i", 0.4101, 0.3652, 0.1187], ["O", "2i", 0.4129, 0.7326, 0.9712], ["O", "2i", 0.4264, 0.4462, 0.6655], ["O", "2i", 0.4324, 0.0064, 0.8766], ["O", "2i", 0.4834, 0.843, 0.3578]]}}, "values": {"formation_energy_eV_per_atom": -2.448, "energy_above_hull_meV_per_atom": 0, "band_gap_eV": 2.61, "gap_is_direct": false, "least_direct_gap_eV": 2.69, "density_g_per_cm3": 3.81, "volume_Å3_per_atom": 14.71, "magnetic_order_without_4f_moments": "ferrimagnetic", "kind_of_order_is_decided_in_this_method": false, "net_moment_without_4f_moments_μB_per_formula_unit": 10.0, "dimensions_of_bonding": 3, "is_polar": false, "nearest_neighbours_Å": {"P–O": 1.53, "Fe–O": 1.89, "Dy–O": 2.22, "Rb–O": 2.78}, "neighbours": {"Rb1": "8 O at 2.81 to 3.20 Å [2 more O at 3.72 Å]", "Rb2": "9 O at 2.86 to 3.38 Å [1 more O at 3.61 Å]", "Rb3": "12 O at 2.78 to 3.75 Å [1 more O at 3.88 Å]", "Rb4": "11 O at 2.84 to 3.45 Å [1 more O at 3.67 Å]", "Dy": "6 O (2 at 2.22 and 4 at 2.27 Å) [DyO₆ octahedron]", "Fe1 and Fe3": "5 O at 1.89 to 2.05 Å [FeO₅ trigonal bipyramid]", "Fe2": "6 O at 1.98 to 2.13 Å [FeO₆ octahedron, angles 83 to 100°]", "P1, P2, P3 and P4": "4 O at 1.53 to 1.56 Å", "O1 and O6": "1 P at 1.53 Å, 1 Dy at 2.27 Å and 2 Rb at 2.84 to 3.13 Å", "O2, O7, O10 and O12": "1 P at 1.53 to 1.55 Å, 1 Fe at 1.94 to 2.05 Å (P–O–Fe 119 to 142°) and 2 Rb at 2.86 to 3.28 Å", "O3, O8 and O14": "1 P at 1.53 to 1.54 Å, 1 Fe at 2.02 to 2.05 Å (P–O–Fe 122 to 136°) and 2 Rb (1 at 2.78 to 3.00 and 1 at 3.21 to 3.59 Å)", "O4": "1 P at 1.56 Å, 1 Fe at 1.94 Å (P–O–Fe 134°) and 3 Rb (1 at 3.20, 1 at 3.34 and 1 at 3.38 Å)", "O5": "1 P at 1.53 Å, 1 Dy at 2.22 Å and 3 Rb (1 at 3.52, 1 at 3.61 and 1 at 3.67 Å)", "O9 and O13": "1 P at 1.53 to 1.54 Å, 1 Fe at 1.89 to 1.91 Å (P–O–Fe 143 to 144°) and 1 Rb at 3.16 to 3.52 Å", "O11": "1 P at 1.54 Å, 1 Fe at 2.13 Å (P–O–Fe 116°) and 3 Rb (1 at 2.81, 1 at 3.03 and 1 at 3.29 Å)", "O15 and O17": "1 P at 1.53 to 1.56 Å, 1 Fe at 1.96 to 1.98 Å (P–O–Fe 127 to 148°) and 2 Rb at 3.12 to 3.45 Å", "O16": "3 Fe (1 at 1.90, 1 at 1.98 and 1 at 1.99 Å) and 1 Rb at 3.01 Å"}, "shortest_distances_of_other_pairs_Å": {"Fe–Fe": 2.88, "Rb–P": 3.38, "Rb–Fe": 3.57, "Rb–Rb": 3.72, "Rb–Dy": 3.87}, "lowest_mixture_of_other_formulas": [{"formula": "RbFeP2O7", "space_group": "P2_1/c", "share_of_atoms": 0.491, "formation_energy_eV_per_atom": -2.406, "structure_is_from": "the Materials Project"}, {"formula": "Rb3Dy(PO4)2", "space_group": "P-3m1", "share_of_atoms": 0.25, "formation_energy_eV_per_atom": -2.886, "structure_is_by_analogy": true}, {"formula": "Fe2O3", "space_group": "R-3c", "share_of_atoms": 0.134, "formation_energy_eV_per_atom": -1.703, "structure_is_from": "the Materials Project"}, {"formula": "Rb3Fe(PO4)2", "space_group": "C2/c", "share_of_atoms": 0.125, "formation_energy_eV_per_atom": -2.382, "structure_is_by_analogy": true}], "energy_above_that_mixture_meV_per_atom": -20}, "notes_on_the_results": {"notes": ["DFT reaches this structure both by itself and after a learned potential has taken the relaxation's first steps. No distortion of lower symmetry was looked for, except any that an order of spins or orbitals brings, so the crystal may be unstable against one.", "Through its 6 O, Dy shares corners with 6 P. Through its 5 O, Fe1 shares corners with 2 Fe (Fe–O–Fe 127 to 129°) and 4 P. Through its 6 O, Fe2 shares an edge with 1 Fe, and corners with 2 Fe (Fe–O–Fe 127 to 129°) and 4 P. Through its 5 O, Fe3 shares corners with 5 P. Through their 4 O, P1 to P3 each share corners with 1 Dy and 3 Fe. Through its 4 O, P4 shares corners with 4 Fe. That count leaves out Rb.", "The formation energy is relative to bcc Rb, hcp Dy (taken without spin, though weak 5d moments would lower that metal by about 20 meV per atom in r²SCAN with 4f frozen), Fe's fitted energy, black P (measured enthalpies usually start from red P or else from white P, which lies higher) and O₂'s fitted energy.", "The relaxed crystal is itself among the listed phases, one from the Materials Project, and the Materials Project or the COD lists a sample in its space group.", "The magnetic order is undecided, since the lowest states are too close to rank with confidence.", "Occupations of the d shells' natural orbitals, out of 1 for each spin, with U = 2.5 eV on Fe: Fe1, majority 1.00 × 2, 0.99 × 3 and minority 0.27, 0.17, 0.14, 0.11, 0.10; Fe2, majority 1.00 × 3, 0.99 × 2 and minority 0.27, 0.22, 0.09 × 2, 0.08; Fe3, majority 1.00, 0.99 × 4 and minority 0.23, 0.19, 0.14, 0.10, 0.09.", "The band gap runs from the top of the valence bands at the zone-boundary point k = (0, 0.5, 0) in the majority spin to the bottom of the conduction bands at the zone-boundary point k = (0.5, −0.5, 0) in the other. The least direct gap within one spin lies at the zone-boundary point k = (0.5, −0.5, 0). Here k is in the reciprocal axes of the conventional cell."]}, "run_times": {"relaxation_and_ground_state": ["The learned potential PET-OMat, first guess at the structure, which DFT may not use (56 atoms): 31 s on 4 vCPUs (AMD EPYC).", "Our DFT code, r²SCAN+U single point, 58 runs: from 20 s (56 atoms, 18 k-points, spin-polarised, light settings) to 2.7 min (112 atoms, 24 k-points, spin-polarised) on 16 vCPUs (AMD EPYC), summing to 40 min.", "Our DFT code, r²SCAN+U relaxation, 5 runs (spin-polarised): from 42 s (56 atoms, 8 k-points, 6 steps) to 3.0 min (112 atoms, 8 k-points, 9 steps) on 16 vCPUs (AMD EPYC), summing to 8.4 min.", "Our DFT code, r²SCAN+U single point with band energies, 2 runs (56 atoms, 48 k-points, spin-polarised): 1.7 min (bands at 37 k-points) and 1.7 min (bands at 40 k-points) on 16 vCPUs (AMD EPYC).", "Together these used 14 vCPU-hours."]}}